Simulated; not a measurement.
{"formula": "Ca2YAu3", "space_group": "Cmmm", "property": "surface energy and work function", "of": {"face": "(1 3 0)", "terminations": ["Au, with Au at 0.11 Å and Ca2Y at 1.81 Å beneath it as cut", "Au, with Ca2Y at 1.70 Å beneath it as cut"]}, "method": {"name": "r²SCAN on a slab", "program": "dft", "known_error": "In our r²SCAN tests, work functions were 0.2 eV too low on average and up to 0.7 (37 faces of 16 crystals), and five elements' mean surface energies within 21% of measurement; compounds' are untested."}, "notes": ["The surface stress is rough: in our test on one face of a metal, it went from 0.8 to 1.9 N/m with the mesh and the thickness.", "The cut parts a slightly buckled plane of atoms, and a face that ends in the whole plane can have very different values.", "The slab's two sides differ, so its energy and stress are their means, and any pair of numbers is in the order of the terminations.", "The slab is bare and stoichiometric. A learned potential (PET-OMat) chose its cut and starting positions, from which r²SCAN relaxed it, with its middle held. A reconstruction may have been missed, and no other thickness was tried.", "The values leave out spin–orbit coupling."], "structure": {"cell": {"a": 5.075, "b": 15.42, "c": 3.57}, "sites": [["Ca", "4i", 0, 0.3311, 0], ["Y", "2a", 0, 0, 0], ["Au", "2c", 0.5, 0, 0.5], ["Au", "4j", 0, 0.1569, 0.5]], "relaxed_in": "r²SCAN", "starting_structure": "a calculated one from the Alexandria database", "slab": {"atoms": 24, "thickness_A": 14.4, "surface_cell": {"a": 3.57, "b": 10.83, "gamma": 90.0}}}, "values": {"mean_surface_energy_J_per_m2": 1.0, "work_function_eV": [3.94, 3.64], "mean_tensile_surface_stress_averaged_over_directions_N_per_m": 0.1, "outer_atoms_move_out_from_slab_middle_A": [{"Au": -0.25}, {"Au": -0.07}]}, "ground_state": {"method": "r²SCAN", "program": "dft", "energy_above_hull_meV_per_atom": 29, "magnetic_order": "none"}, "notes_on_the_results": {"notes": ["The cut breaks 25.9 Ca–Au (3.11 to 3.23 Å), 5.2 Au–Au (3.51 Å), 5.2 Ca–Y (3.64 Å), 5.2 Y–Au (3.10 Å) and 2.6 Ca–Ca (3.56 Å) bonds per nm², for the two new faces together.", "Another cut of this face gives 0.99 J/m²."]}, "run_times": {"this_property": ["The learned potential PET-OMat, first guess at the structure, which DFT may not use (6 atoms): 6 s on 4 vCPUs (AMD EPYC).", "The learned potential PET-OMat, screening and relaxations of candidate slabs, 3 runs (at most 112 atoms): from 50 s (1 face) to 2.8 min (13 faces) on 16 vCPUs (AMD EPYC), summing to 4.5 min.", "r²SCAN relaxation in a fixed cell, 5 runs (cell with vacuum): from 19 s (12 atoms, 88 k-points, 4 steps) to 3.8 min (48 atoms, 22 k-points, 5 steps) on 16 vCPUs (Intel Xeon), summing to 9.2 min.", "r²SCAN single point, 10 runs: from 22 s (6 atoms, 1,568 k-points) to 2.0 min (48 atoms, 48 k-points, cell with vacuum) on 16 vCPUs (Intel Xeon), summing to 9.2 min.", "Together these used 6.1 vCPU-hours.", "These runs were for 5 cuts of its faces together."]}}